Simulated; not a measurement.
{"formula": "Rb4Np3PuO12", "space_group": "C2/m", "property": "electric field gradients and quadrupole couplings", "method": {"name": "r²SCAN+U (U = 1 eV on Np and 1 eV on Pu)", "program": "dft", "known_error": "In our tests on 74 crystals, none a known magnet or with a U, 83 quadrupole couplings lay typically 10% from the measured ones, but small ones can be far off, and in four salts with nearly degenerate d orbitals Fe's Mössbauer splittings were mostly 1.6 to 3 times too large."}, "notes": ["The gradients are for atoms at rest. Vzz is the tensor's principal value of largest size. A coupling is the size of eQVzz/h, for the isotope's tabulated quadrupole moment Q (Stone, IAEA, INDC(NDS)-0833, 2021). A site's number counts its element's sites in the structure's order.", "Spin–orbit coupling is left out, which can move the gradients at and beside Np and Pu. In our tests it moved some heavy elements' by next to nothing, and Bi's in Bi₂Se₃ by over half.", "The gradients are those of the magnetic state, whose order, uneven filling of the orbitals or slight distortion can give a site a gradient or an asymmetry that the structure's symmetry forbids. Where it makes a site's atoms differ, the largest is given. An NQR line leaves out the hyperfine field of that order, which would split it.", "The remaining notes are on the crystal's structure and ground state.", "The ground state's moments on neptunium and plutonium are the spins alone, without the orbital moments that spin–orbit coupling brings. The real moments on neptunium and plutonium, and their order, may be quite different, or they may vanish.", "r²SCAN+U can choose the wrong magnetic order, or give one to a crystal that really has none.", "With a U, an order of the f orbitals can distort a crystal far more than it really does."], "caution": "Some of these results are doubtful; see the notes after them.", "values": {"sites": {"Rb1": {"Vzz_1e21_V_per_m2": -0.79, "asymmetry": 0.85, "Vzz_axis": "along c", "isotope": "87Rb", "quadrupole_coupling_size_MHz": 2.56, "highest_NQR_line_MHz": 1.43}, "Rb2": {"Vzz_1e21_V_per_m2": 0.6, "asymmetry": 0.67, "Vzz_axis": "at 32° to its shortest bond (to O)", "isotope": "87Rb", "quadrupole_coupling_size_MHz": 1.94, "highest_NQR_line_MHz": 1.04}, "Rb3": {"Vzz_1e21_V_per_m2": 1.72, "asymmetry": 0.71, "Vzz_axis": "at 56° to its shortest bond (to O)", "isotope": "87Rb", "quadrupole_coupling_size_MHz": 5.54, "highest_NQR_line_MHz": 3.0}, "Np1": {"Vzz_1e21_V_per_m2": null}, "Np2": {"Vzz_1e21_V_per_m2": null}, "Pu": {"Vzz_1e21_V_per_m2": null}, "O1": {"Vzz_1e21_V_per_m2": 2.91, "asymmetry": 0.02, "isotope": "17O", "quadrupole_coupling_size_MHz": 1.8, "highest_NQR_line_MHz": 0.54}, "O2": {"Vzz_1e21_V_per_m2": 2.91, "asymmetry": 0.49, "isotope": "17O", "quadrupole_coupling_size_MHz": 1.8, "highest_NQR_line_MHz": 0.517}, "O3": {"Vzz_1e21_V_per_m2": 3.77, "asymmetry": 0.44, "isotope": "17O", "quadrupole_coupling_size_MHz": 2.34, "highest_NQR_line_MHz": 0.676}, "O4": {"Vzz_1e21_V_per_m2": 3.15, "asymmetry": 0.51, "isotope": "17O", "quadrupole_coupling_size_MHz": 1.95, "highest_NQR_line_MHz": 0.56}}}, "structure": {"cell": {"a": 8.645, "b": 12.226, "c": 7.501, "beta": 124.99}, "sites": [["Rb", "2a", 0, 0, 0], ["Rb", "2b", 0, 0.5, 0], ["Rb", "4f", 0.25, 0.25, 0.5], ["Np", "2c", 0, 0, 0.5], ["Np", "4e", 0.25, 0.25, 0], ["Pu", "2d", 0, 0.5, 0.5], ["O", "4g", 0, 0.2516, 0], ["O", "4i", 0.2509, 0, 0.4995], ["O", "8j", 0.1168, 0.1179, 0.7343], ["O", "8j", 0.1332, 0.3688, 0.7684]], "relaxed_in": "r²SCAN+U (U = 1 eV on Np and 1 eV on Pu)", "starting_structure": "a calculated one from the Alexandria database"}, "ground_state": {"method": "r²SCAN+U", "program": "dft", "energy_above_hull_meV_per_atom": 50, "magnetic_order": "antiferromagnetic", "kind_of_order_is_decided_in_this_method": false}, "notes_on_the_results": {"notes": ["In 10²¹ V/m², Vzz comes out as +3.26 (asymmetry 0.68) at Np1, +16.4 (asymmetry 0.74) at Np2 and +21.2 (asymmetry 0.98) at Pu. That isn't given as a value, since the f shell may be partly filled, and this calculation can't be relied on for which of its orbitals are filled.", "Where the asymmetry is near 1, Vzz's sign and axis say little.", "The remaining notes are on the crystal's structure and ground state.", "The crystal's structure is within 0.1 Å of space group I4/mmm.", "The crystal's relaxation began in space group Im-3m with 20 atoms in the primitive cell, and didn't keep that symmetry.", "The magnetic order is undecided, since the lowest states are too close to rank with confidence.", "The gap depends on the order: in r²SCAN+U and on the same k-points, another state, with a net moment of 9.0 μB per formula unit, has a gap that is 0.22 eV narrower.", "The electrons with a U may settle in several states, and this is the lowest that a search found in this cell."]}, "run_times": {"this_property": ["r²SCAN+U single point with electric field gradients (40 atoms, 54 k-points, spin-polarised): 83 s on 16 vCPUs (Intel Xeon)."]}}